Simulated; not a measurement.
{"material": "amorphous Hf₃₇Al₃₃Sc₃₀ oxide", "nominal_atomic_percent": {"Al": 12.29, "Hf": 13.78, "O": 62.76, "Sc": 11.17}, "how_its_cells_were_made": "The learned potential PET-MAD-S 1.6 cooled 6 melts of about 102 atoms (starting temperature 3900 to 4500 K) at 86 to 99 K/ps, with its pressure corrected to DFT's, to 45% of their starting temperature, and then to 300 K in a few ps. VASP, in r²SCAN+rVV10 without spin, then relaxed each glass's atoms and volume at 0 K. Springs kept the hot anions from pairing. So fast a quench leaves more disorder than a real glass has, and the composition may really crystallise or unmix.", "cell": "Number 4 of 6. One cell's values scatter about the glass's.", "atoms_in_the_cell": {"Al": 12, "Hf": 14, "O": 64, "Sc": 12}, "structure": {"method": "A learned potential's quench, last relaxed in r²SCAN+rVV10 by our DFT code.", "cubic_cell_side_angstrom": 10.606, "positions_angstrom": {"Al": [[5.69, 7.9, 3.5], [1.67, 1.8, 4.02], [3.97, 8.72, 1.1], [7.57, 10.07, 9.94], [3.62, 2.4, 2.43], [4.94, 0.67, 10.21], [5.91, 10.51, 7.33], [8.8, 4.0, 5.34], [7.89, 9.22, 4.81], [8.82, 7.38, 10.39], [9.0, 4.09, 8.51], [6.57, 7.67, 8.2]], "Hf": [[1.11, 7.35, 2.23], [6.28, 5.85, 0.59], [4.62, 10.57, 4.02], [6.29, 5.88, 5.53], [7.64, 2.34, 0.43], [10.41, 1.36, 9.41], [9.55, 7.16, 7.03], [3.93, 5.32, 3.2], [1.2, 5.15, 8.44], [2.96, 10.38, 7.37], [2.73, 7.26, 6.02], [0.75, 2.18, 6.63], [3.57, 3.97, 6.33], [3.58, 3.62, 10.32]], "O": [[8.27, 3.67, 6.98], [0.88, 9.51, 2.67], [2.64, 2.13, 0.91], [0.5, 1.75, 2.54], [6.85, 3.99, 1.46], [9.79, 5.62, 8.57], [4.55, 0.09, 8.58], [8.51, 0.9, 9.61], [9.79, 7.79, 3.13], [9.65, 8.15, 8.84], [7.48, 6.83, 6.92], [1.42, 7.32, 4.32], [7.27, 10.29, 6.12], [5.25, 2.41, 10.19], [9.82, 2.71, 0.29], [8.24, 8.97, 0.45], [3.88, 10.44, 0.68], [6.35, 1.64, 7.63], [4.23, 8.81, 2.86], [10.58, 3.22, 8.4], [0.94, 6.84, 6.91], [4.72, 7.01, 4.81], [1.45, 4.12, 6.61], [6.82, 9.4, 8.51], [0.45, 10.44, 10.59], [4.62, 10.51, 6.02], [8.99, 10.16, 3.69], [1.84, 6.64, 9.61], [2.56, 6.04, 2.03], [4.91, 7.62, 0.14], [10.37, 3.18, 4.89], [6.34, 9.58, 3.8], [2.3, 9.26, 5.75], [5.57, 6.41, 2.46], [4.28, 3.94, 1.73], [2.64, 2.09, 5.68], [7.56, 4.8, 4.29], [8.06, 1.91, 2.3], [0.54, 0.77, 5.0], [5.03, 4.15, 4.53], [2.82, 5.41, 4.98], [7.61, 3.79, 9.52], [9.42, 8.67, 5.76], [6.51, 0.44, 0.32], [7.31, 7.44, 4.29], [1.59, 1.02, 8.15], [4.87, 5.13, 9.83], [5.5, 4.68, 6.92], [2.25, 8.54, 0.86], [9.63, 5.64, 5.43], [0.01, 5.17, 2.7], [3.69, 3.24, 8.25], [5.15, 1.71, 3.16], [9.79, 1.09, 7.38], [2.88, 0.78, 3.19], [7.25, 6.82, 9.59], [8.17, 6.36, 1.2], [4.95, 7.62, 7.56], [10.42, 7.62, 0.65], [2.56, 8.76, 8.39], [3.11, 5.75, 7.51], [2.33, 3.38, 3.33], [7.95, 2.36, 4.82], [1.64, 4.16, 10.24]], "Sc": [[9.44, 1.5, 3.68], [9.57, 9.35, 1.89], [8.73, 6.17, 3.12], [0.76, 3.52, 1.46], [0.42, 9.25, 4.65], [0.97, 8.44, 9.72], [3.78, 7.0, 9.09], [8.02, 1.49, 6.64], [0.81, 5.07, 4.64], [1.92, 0.12, 1.38], [5.89, 3.44, 8.42], [6.63, 3.12, 3.32]]}}, "density": {"method": "The volume that VASP's r²SCAN+rVV10 gave after the learned potential's quench.", "known_error": "It was 4% from the measured density (root mean square) in 45 oxide glasses and dense films.", "g_per_cm3": 6.11}, "thermal_conductivity": {"method": "Calculated by the harmonic theory of Allen and Feldman, in r²SCAN+rVV10 without spin, by our plane-wave PAW DFT code. That relaxed the cell's atoms again at its volume, to 0.003 eV/Å, and found its force constants by perturbation theory, at 500 eV and Γ. They were interpolated to 4×4×4 wavevectors, with the long-ranged forces of the Born charges. A mode's diffusivity sums its couplings to the others by the heat flux, and we gave that sum's delta function a Gaussian's standard deviation of 1.3 meV, which is four spacings of the lower half of the modes. The modes have Bose–Einstein statistics, and the structure is frozen at every temperature. Anharmonicity, the long free paths of sound waves, any electrons' heat and a film's interfaces are left out.", "known_error": "It usually reads low, and it failed its check on films. For about 55 bulk oxide glasses at room temperature, it gave a median 0.8 of the measured value, and 0.65 to 1.1 for eight in ten. About a quarter of those were measured as diffusivities, which we multiplied by our own heat capacities. For 19 oxide and nitride films the median was 0.8 too, but that range was 0.5 to 1.6, and it predicted the changes between one laboratory's films no better than assuming none. In–Zn and In–Ga–Zn oxides read 0.45 to 0.75, and no oxide of Hf or Zr could be checked. Other temperatures are nearly unchecked, and the cold values can be much lower still, as Si₃N₄'s was at 100 K.", "at_300_k_w_per_m_k": 0.969, "along_x_y_and_z_at_300_k_w_per_m_k": [1.03, 0.868, 1.01], "by_temperature_w_per_m_k": {"100 K": 0.419, "150 K": 0.62, "200 K": 0.775, "250 K": 0.888, "300 K": 0.969, "400 K": 1.07, "500 K": 1.13, "600 K": 1.16}}, "dielectric_response": {"method": "Perturbation theory in r²SCAN+rVV10 by our DFT code, on a shifted 2×2×2 mesh, with the ions' part from the harmonic modes at Γ. One soft mode can dominate that part in a cell.", "known_error": "These weren't themselves checked against measurements. In 356 oxide cells both constants were a median 2% above those of a method in VASP, whose static constant erred by about 25% against measured oxides. That one was 1.6 to 1.8 times too high for five of nine films with much La or Zr, and only 0.4 to 0.6 of the four highest measured constants, those of Nb₂O₅, SrTa₂O₆, LaLuO₃ and a bismuth borate.", "electronic_dielectric_constant": 3.93, "static_dielectric_constant": 17.9, "mean_born_charges_e": {"Al": 2.91, "Hf": 4.83, "O": -2.3, "Sc": 3.7}}, "run_times": ["r²SCAN+rVV10 relaxation, perturbation theory with a field and Allen–Feldman sums in our DFT code (102 atoms): 530 s on 16 vCPUs (AMD EPYC)."]}